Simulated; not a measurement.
{"formula": "LiAsF6·H2O", "space_group": "Imma", "property": "orbital make-up of the electronic states", "method": {"name": "r²SCAN, with Löwdin's projections of the states", "program": "our DFT code", "known_error": "In our tests on 61 crystals, our DFT code and VASP agreed within 0.05 eV on a centre and 1 point on a share nine times in ten, but another choice of orbitals often changes a share by 10 to 60% of itself, and typically moves a centre by 0.1 eV, or by 0.3 for an early metal's d and 0.7 for a metal's p."}, "notes": ["Our DFT code projects the states on free atoms' orbitals, made orthogonal by Löwdin's method, and our own script averages over energy, so counts and shares are approximate.", "A shell's centre is the mean energy of the middle 80% of its filled states, over all its element's atoms, and its marks are the means around their 10% and 90% points. Its count includes its share of the bonds, so a formally empty shell has one too.", "What a shell has below the lowest energy that is counted, as in the 2s bands of N, O and F, is left out, so its count can be short.", "Energies are from the valence-band top, and states are counted down to −12 eV, or −17 for As 4s. A shell may have gaps between its marks, so its centre is a mean and needn't be a level. Weight in a distant band can pull a mark far out, and the centre too.", "The shares of the highest filled and the lowest empty state are means over any states that are degenerate with them. Those within 0.3 eV can differ, since a flatter band nearby can outweigh that state.", "The rest of the states lies in shells that aren't named, such as most elements' outer s, or in no orbital, as between the atoms. Most metals' empty p shells aren't projected on, so their neighbours' counts and shares take in part of that weight.", "The remaining notes are on the crystal's structure and ground state.", "The gap of a halide in r²SCAN is typically 25 to 35% too narrow, by our tests."], "values": {"filled_shells": {"H 1s": {"electrons_per_atom": 0.3, "centre_eV": -5.32, "lower_mark_eV": -6.0, "upper_mark_eV": -2.4}, "As 4s": {"electrons_per_atom": 0.6, "centre_eV": -9.31, "lower_mark_eV": -9.4, "upper_mark_eV": -9.2}, "As 4p": {"electrons_per_atom": 0.9, "centre_eV": -5.51, "lower_mark_eV": -5.9, "upper_mark_eV": -4.6}, "O 2p": {"electrons_per_atom": 5.0, "centre_eV": -2.22, "lower_mark_eV": -5.8, "upper_mark_eV": -0.1}, "F 2p": {"electrons_per_atom": 5.6, "centre_eV": -2.62, "lower_mark_eV": -5.7, "upper_mark_eV": -1.2}}, "shares_within_0.3_eV_of_the_valence_band_top_percent": {"O 2p": 92, "F 2p": 6, "the rest": 2}, "shares_within_0.3_eV_of_the_conduction_band_bottom_percent": {"As 4s": 39, "F 2p": 32, "H 1s": 4, "O 2p": 1, "the rest": 24}, "shares_of_the_highest_filled_state_percent": {"O 2p": 91, "F 2p": 6, "the rest": 3}, "shares_of_the_lowest_empty_state_percent": {"As 4s": 37, "F 2p": 29, "H 1s": 4, "the rest": 29}}, "structure": {"cell": {"a": 7.406, "b": 10.491, "c": 6.129}, "sites": [["Li", "4c", 0.25, 0.25, 0.25], ["H", "8h", 0, 0.1766, 0.5143], ["As", "4a", 0, 0, 0], ["O", "4e", 0, 0.25, 0.4181], ["F", "8h", 0, 0.0293, 0.7221], ["F", "16j", 0.1663, 0.1157, 0.035]], "relaxed_in": "r²SCAN", "starting_structure": "a calculated one from the Materials Project"}, "ground_state": {"method": "r²SCAN", "program": "our DFT code", "energy_above_hull_meV_per_atom": 0, "magnetic_order": "none"}, "run_times": {"this_property": ["Our DFT code, r²SCAN single point with density of states (22 atoms, 6×6×6 k-mesh, 12×12×12 k-mesh for the density of states): 40 s on 16 vCPUs (AMD EPYC)."]}}